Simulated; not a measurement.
{"formula": "Fe3O4", "space_group": "Imma", "property": "magnetic ground state among collinear orders", "method": {"name": "r²SCAN+U (U = 2.5 eV on Fe)", "program": "dft", "known_error": "On oxides and halides with a U in our tests, it told rightly whether a magnet has a net moment or is an antiferromagnet in 158 of 184, missed measured ordered moments by 0.3 μB on average, and gave an order to 10 of 11 that really have none."}, "notes": ["The moments are spins alone, and a site's is that within a sphere whose radius is about 0.4 of its atom's shortest bond.", "A label such as Fe1 counts that element's sites, in the structure's order.", "In our tests on oxides, the gap in r²SCAN with a U missed measured ones by 0.5 eV on average, and was about as often too wide as too narrow."], "caution": "Some of these results are doubtful; see the notes after them.", "structure": {"cell": {"a": 5.914, "b": 5.979, "c": 8.506}, "sites": [["Fe", "4a", 0, 0, 0], ["Fe", "4c", 0.25, 0.25, 0.25], ["Fe", "4e", 0, 0.25, 0.6309], ["O", "8h", 0, 0.0041, 0.2382], ["O", "8i", 0.2358, 0.25, 0.9982]], "relaxed_in": "r²SCAN+U (U = 2.5 eV on Fe)", "starting_structure": "a calculated one from the Materials Project"}, "values": {"magnetic_order": "ferrimagnetic", "kind_of_order_is_decided_in_this_method": true, "net_moment_μB_per_formula_unit": 4.0, "magnetisation_T": 0.62, "site_moments_μB": {"Fe1": 3.95, "Fe2": 3.43, "Fe3": -3.72, "O2": 0.09}, "list_of_orders": [{"order": "the ground state's order (spins opposed in none of the Fe2–Fe2 pairs at 2.99 Å, none of the Fe1–Fe1 pairs at 3.01 Å, none of the Fe1–Fe2 pairs at 3.01 Å, all of the Fe1–Fe3 pairs at 3.50 Å and all of the Fe2–Fe3 pairs at 3.57 Å)", "energy_meV_per_magnetic_atom": -184}, {"order": "spins opposed in all of the Fe2–Fe2 pairs at 2.99 Å, none of the Fe1–Fe1 pairs at 3.01 Å, half of the Fe1–Fe2 pairs at 3.01 Å, all of the Fe1–Fe3 pairs at 3.50 Å and half of the Fe2–Fe3 pairs at 3.57 Å", "energy_meV_per_magnetic_atom": -144}, {"order": "spins opposed in none of the Fe2–Fe2 pairs at 2.99 Å, all of the Fe1–Fe1 pairs at 3.01 Å, half of the Fe1–Fe2 pairs at 3.01 Å, half of the Fe1–Fe3 pairs at 3.50 Å and all of the Fe2–Fe3 pairs at 3.57 Å", "energy_meV_per_magnetic_atom": -118}, {"order": "parallel spins", "energy_meV_per_magnetic_atom": 0}]}, "measured": ["The measured magnetic order is ferrimagnetic, with the tetrahedral and octahedral sites' moments antiparallel, for the crystal whose published structure has space group Fd-3m (quoted by Mathon et al., arXiv:physics/0407014, 2004).", "The measured net moment is 4.07 μB per formula unit, on a bulk sample, for the crystal whose published structure has space group Fd-3m (quoted by Kuschel et al., arXiv:1611.04402, 2016).", "A real order can be non-collinear, or repeat over a longer distance than any of the few arrangements that are calculated.", "A measured moment includes the orbital part, which a calculation without spin–orbit coupling leaves out.", "Measured on Fe3O4 (spinel, Fd-3m): saturation magnetisation 0.6 T (298 K).", "Measured on Fe3O4 (magnetite, Fd-3m): saturation magnetisation 0.603 T (298 K).", "Measured on Fe3O4 (Fd-3m): saturation magnetisation 0.61 T (ceramic, 298 K).", "Measured on Fe3O4 (spinel, Fd-3m): saturation moment per atom 0.6 μB (from saturation magnetisation).", "Measured on Fe3O4 (inverse spinel, Fd-3m): saturation moment per atom 0.581 μB (extrapolated to 0 K from magnetization above 120 K).", "Measured on Fe3O4 (magnetite): saturation moment per atom 0.586 μB (extrapolated to 0 K)."], "ground_state": {"method": "r²SCAN+U", "program": "dft", "energy_above_hull_meV_per_atom": 0}, "notes_on_the_results": {"notes": ["By their coarse meshes of k-points, the list's energies can be several meV off.", "Spins are parallel out to 2.99 Å, and opposed in all of the Fe1–Fe3 pairs at 3.48 Å and in all of the Fe2–Fe3 pairs at 3.49 Å.", "This is the lowest state found from 19 collinear starts. The list's distances and energies, per Fe, are from rougher runs with fewer k-points, on the structure relaxed from parallel spins. With the two compared states relaxed and with the full k-points, this state lies 193 meV per Fe below parallel spins. The list leaves out further states, from −107 up.", "The electrons with a U may settle in several states, and this is the lowest that a search found in this cell."]}}